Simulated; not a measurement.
{"formula": "TiB", "space_group": "Pnma", "property": "relaxed structure and ground state", "method": {"name": "PBE0", "program": "dft", "in_general": "The crystal is relaxed with density functional theory in a plane-wave PAW code, using PBE0, a hybrid functional with a quarter of exact exchange, with spin. DFT starts from a learned potential's guess (PET-MAD or PET-OMat) where that lies near the starting structure, and from the starting structure too where the guess goes far. A few collinear magnetic orders are tried wherever a moment survives, and the relaxation keeps the starting symmetry unless such an order lowers it. All this is at 0 K, for perfectly ordered crystals, without zero-point energy, spin–orbit coupling, a Hubbard U or long-range dispersion forces. Here r²SCAN relaxes each crystal first and searches its magnetic orders. PBE0 then relaxes it again on a coarser k-mesh, and its energy is corrected to the usual mesh by the change that r²SCAN shows between the two. In HSE06, where we tested it, that leaves an error of about 2 meV per atom in an insulator, and up to 20 in a metal. Where both functionals give a crystal no moments and a gap of over 0.15 eV, and r²SCAN shows that the coarser mesh displaces its structure, that is corrected in the same way."}, "notes": ["PBE0 began from r²SCAN's result, and ran on a coarser k-mesh. Its energy is corrected to the usual mesh by the change that r²SCAN shows between the two, which in a metal leaves it uncertain by 5 to 20 meV per atom."], "structure": {"cell": {"a": 6.069, "b": 3.032, "c": 4.535}, "sites": [["Ti", "4c", 0.177, 0.25, 0.1237], ["B", "4c", 0.0299, 0.25, 0.6011]], "relaxed_in": "PBE0", "starting_structure": "a measured one from the Crystallography Open Database", "before_relaxation": {"space_group": "Pnma", "cell": {"a": 6.12, "b": 3.06, "c": 4.56}, "sites": [["Ti", "4c", 0.177, 0.25, 0.123], ["B", "4c", 0.029, 0.25, 0.603]]}}, "values": {"volume_Å3_per_atom": 10.43, "density_g_per_cm3": 4.67, "band_gap_eV": 0.0, "magnetic_order": "none"}, "measured": ["Measured at an unlisted temperature: a = 6.120 Å, b = 3.060 Å and c = 4.560 Å (Wyckoff, Crystal Structures, volume 1, 1963; COD 9008946). The relaxed volume is 2.3% smaller. In the measured cell, the relaxed fractional coordinates put every atom within 0.01 Å of its measured place."], "notes_on_the_results": {"notes": ["Relaxed TiB: space group Pnma, 8 atoms in the primitive cell, 10.43 Å³ per atom, 4.67 g/cm³", "Neighbours: Ti has 7 B at 2.33 to 2.53 Å and 10 Ti at 2.86 to 3.24 Å. B has 2 B at 1.81 Å (114° apart) and 7 Ti at 2.33 to 2.53 Å.", "Formation energy: −0.931 eV per atom, from ω-Ti (space group P6/mmm; PBE0 puts this form 12 meV per atom lower than hcp Ti) and α-rhombohedral B (space group R-3m).", "Magnetism: no moments. No lower state with moments came from a search in r²SCAN, or from a start with high spins in PBE0.", "r²SCAN had relaxed the crystal to 10.59 Å³ per atom.", "Band gap (PBE0): none, so it is a metal."]}, "run_times": {"this_calculation": ["r²SCAN single point, 7 runs (8 atoms): from 3 s (128 k-points) to 7 s (1,008 k-points) on 4 vCPUs (AMD EPYC), summing to 38 s.", "r²SCAN relaxation (8 atoms, 432 k-points, 7 steps): 5 s on 16 vCPUs (AMD EPYC).", "PBE0 single point, 3 runs (8 atoms, 128 k-points): from 21 s to 2.0 min (spin-polarised) on 16 vCPUs (AMD EPYC), summing to 3.2 min.", "PBE0 relaxation (8 atoms, 128 k-points, 5 steps): 70 s on 16 vCPUs (AMD EPYC).", "Together these used 75 vCPU-minutes."]}}